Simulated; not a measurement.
{"formula": "La2NiPt3Al4", "space_group": "P-4m2", "property": "orbital make-up of the electronic states", "method": {"name": "r²SCAN, with Löwdin's projections of the states", "program": "our DFT code", "known_error": "In our tests on 61 crystals, our DFT code and VASP agreed within 0.05 eV on a centre and 1 point on a share nine times in ten, but another choice of orbitals often changes a share by 10 to 60% of itself, and typically moves a centre by 0.1 eV, or by 0.3 for an early metal's d and 0.7 for a metal's p."}, "notes": ["Our DFT code projects the states on free atoms' orbitals, made orthogonal by Löwdin's method, and our own script averages over energy, so counts and shares are approximate.", "A shell's centre is the mean energy of the middle 80% of its filled states, over all its element's atoms, and its marks are the means around their 10% and 90% points. Its count includes its share of the bonds, so a formally empty shell has one too.", "Energies are from the Fermi level, and states are counted down to −12 eV, or −17 for La 5d and Al 3p. A shell may have gaps between its marks, so its centre is a mean and needn't be a level. Weight in a distant band can pull a mark far out, and the centre too.", "Densities of states are of both spins, and are converged to about 5%, except beside narrow peaks and in dips. Those at the Fermi level are averaged over about 0.1 eV, so beside a steep edge they take in its tail.", "The rest of the states lies in shells that aren't named, such as most elements' outer s, or in no orbital, as between the atoms. Most metals' empty p shells aren't projected on, so their neighbours' counts and shares take in part of that weight.", "The d shell of La is wide enough to take in part of the neighbours' states, so its weight in the filled states and at the Fermi level can be too high.", "The f shell of La is empty in the free atom, so its count is mixed in from other states, and its weight in the filled states and at the Fermi level depends much on the projection.", "These states are calculated without spin–orbit coupling, which would split Pt 5d."], "values": {"filled_shells": {"La 5d": {"electrons_per_atom": 2.1, "centre_eV": -2.64, "lower_mark_eV": -6.4, "upper_mark_eV": -0.2}, "La 4f": {"electrons_per_atom": 0.2, "centre_eV": -2.09, "lower_mark_eV": -4.8, "upper_mark_eV": -0.2}, "Ni 3d": {"electrons_per_atom": 8.9, "centre_eV": -1.8, "lower_mark_eV": -2.6, "upper_mark_eV": -0.9}, "Pt 5d": {"electrons_per_atom": 9.0, "centre_eV": -3.87, "lower_mark_eV": -5.1, "upper_mark_eV": -2.5}, "Al 3p": {"electrons_per_atom": 2.1, "centre_eV": -3.14, "lower_mark_eV": -6.6, "upper_mark_eV": -0.3}}, "states_at_the_fermi_level_per_eV_per_atom": 0.74, "mean_states_per_eV_per_atom_in_ranges_from_the_fermi_level": {"−1.5 to 0 eV": 0.54, "−0.3 to 0 eV": 0.79, "0 to 0.3 eV": 0.69, "0 to 1.5 eV": 0.5}, "shares_at_the_fermi_level_percent": {"Al 3p": 37, "La 5d": 27, "Pt 5d": 12, "Ni 3d": 10, "La 4f": 3, "the rest": 12}, "states_at_the_fermi_level_per_eV_per_atom_of_its_element": {"La 5d": 0.99, "La 4f": 0.1, "Ni 3d": 0.71, "Pt 5d": 0.28, "Al 3p": 0.69}}, "structure": {"cell": {"a": 4.345, "c": 10.127}, "sites": [["La", "2g", 0, 0.5, 0.2444], ["Ni", "1a", 0, 0, 0], ["Pt", "1b", 0.5, 0.5, 0], ["Pt", "2g", 0, 0.5, 0.6334], ["Al", "1c", 0.5, 0.5, 0.5], ["Al", "1d", 0, 0, 0.5], ["Al", "2g", 0, 0.5, 0.8824]], "relaxed_in": "r²SCAN", "starting_structure": "a calculated one from the Alexandria database"}, "ground_state": {"method": "r²SCAN", "program": "our DFT code", "energy_above_hull_meV_per_atom": 45, "magnetic_order": "none"}, "notes_on_the_results": {"notes": ["Within 1.5 eV of the Fermi level the density of states, per eV and atom and averaged over about 0.1 eV, is highest (0.81) at −0.15 eV. It stays above half of that from −1.08 to +0.78 eV. Within 1.5 eV of the Fermi level it is lowest (0.32) at +1.40 eV."]}, "run_times": {"this_property": ["Our DFT code, r²SCAN single point with density of states (10 atoms, 256 k-points, 1,575-point k-mesh for the density of states): 19 s on 16 vCPUs (AMD EPYC)."]}}